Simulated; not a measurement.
{"formula": "LaCePd6", "space_group": "P4/mmm", "property": "magnetic ground state among collinear orders", "method": {"name": "r²SCAN", "program": "dft", "known_error": "On compounds of Ce, Yb and the actinides in our tests, it told rightly whether a magnet has a net moment or is an antiferromagnet in 29 of 41, and gave moments to 30 of 43 that have no magnetic order. Its competing phases and elements may have used any of our builds. Put on one zero, their energies agreed within 0.13 meV per atom in nine of ten, but about one magnetic run in fifty ended in another state."}, "notes": ["The moments are spins alone, and a site's is that within a sphere whose radius is about 0.4 of its atom's shortest bond.", "r²SCAN leaves the 4f electron of trivalent Ce at the Fermi level, which can make an insulator a metal. A partly filled 4f shell has several states in r²SCAN, and a calculation can end in one that is up to 0.1 eV per atom above the lowest.", "r²SCAN can give a metal moments that are too large, or that the real one lacks, and can choose the wrong order.", "The moment on Ce is the spin alone, without the orbital moment, which opposes the spin and is usually larger."], "caution": "Some of these results are doubtful; see the notes after them.", "values": {"magnetic_order": "antiferromagnetic", "kind_of_order_is_decided_in_this_method": false, "net_moment_μB_per_formula_unit": 0.0, "site_moments_μB": {"Ce": [0.53, -0.53]}, "list_of_orders": [{"order": "the ground state's order (spins opposed in all of the Ce–Ce pairs at 4.17 Å and all at 8.34 Å)", "energy_meV_per_magnetic_atom": -2.5}, {"order": "spins opposed in half of the Ce–Ce pairs at 4.17 Å and all at 8.34 Å", "energy_meV_per_magnetic_atom": -0.6}, {"order": "parallel spins", "energy_meV_per_magnetic_atom": 0}, {"order": "spins opposed in all of the Ce–Ce pairs at 4.17 Å and none at 8.34 Å", "energy_meV_per_magnetic_atom": 0.7}]}, "structure": {"cell": {"a": 4.17, "c": 8.343}, "sites": [["La", "1a", 0, 0, 0], ["Ce", "1b", 0, 0, 0.5], ["Pd", "1c", 0.5, 0.5, 0], ["Pd", "1d", 0.5, 0.5, 0.5], ["Pd", "4i", 0, 0.5, 0.2567]], "relaxed_in": "r²SCAN", "starting_structure": "a calculated one from the Materials Project"}, "ground_state": {"method": "r²SCAN", "program": "dft", "energy_above_hull_meV_per_atom": 0}, "notes_on_the_results": {"notes": ["By their coarse meshes of k-points, the list's energies can be several meV off.", "The magnetic order is undecided, since the lowest states are too close to rank with confidence. One of them has a net moment of 0.5 μB per formula unit, and the values are for another. Spins are opposed in all of the Ce–Ce pairs at 4.17 Å and in none at 5.90 Å. The spins form alternating (111) layers, 2.8 Å apart.", "This is the lowest state found from seven collinear starts. The list's distances and energies, per Ce, are from rougher runs with fewer k-points, on the structure relaxed from parallel spins. With the two compared states relaxed and with the full k-points, this state lies 0.8 meV per Ce below parallel spins. The list leaves out further states, from +0.7 up.", "The search for the ground state has two passes, and its times and messages cover both. That descent is used where it ends clearly lower. The competing phases had no such descent, so a magnetic one may have a lower state too, which would raise the crystal against it. Other runs, those with parallel spins too, may have ended in higher fillings of the orbitals with no warning, so the differences between the magnetic orders can be off either way.", "The filling of the orbitals can lower the symmetry, and so split sites and k-points that would be equivalent. The space group, polarity and names of k-points here are those of the structure with any slight distortion averaged out."]}}